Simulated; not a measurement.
{"formula": "Sr2MnIrO6", "space_group": "I4/m", "property": "magnetic moments under pressure", "method": {"name": "r²SCAN+U (U = 1.7 eV on Mn), from cells of slightly less and more volume with the shape and atoms relaxed, at 0 K", "program": "dft", "known_error": "In our tests of r²SCAN on three strongly magnetic metals, the net moment's fall with pressure was within 12% of the measured one in two of them, but three times too small in YFe₂, and in 29 crystals whose d ln m/d ln V was 1 or more, another meta-GGA found no magnetic order in half, and typically differed by a factor of two in the rest."}, "notes": ["The values leave out spin–orbit coupling.", "The remaining notes are on the crystal's structure and ground state.", "The magnetic orders were compared without spin–orbit coupling, which is strong on Ir, and can change which is lowest.", "r²SCAN+U can choose the wrong magnetic order, or give one to a crystal that really has none."], "caution": "The crystal's structure or ground state is in some doubt; see the notes after the results.", "structure": {"cell": {"a": 5.408, "c": 8.318}, "sites": [["Sr", "4d", 0, 0.5, 0.25], ["Mn", "2a", 0, 0, 0], ["Ir", "2b", 0, 0, 0.5], ["O", "4e", 0, 0, 0.2664], ["O", "8h", 0.1954, 0.2981, 0]], "relaxed_in": "r²SCAN+U (U = 1.7 eV on Mn)", "starting_structure": "a calculated one from the Alexandria database"}, "values": {"log_moment_slope_with_log_volume": 0.69, "hydrostatic_bulk_modulus_GPa": 150}, "ground_state": {"method": "r²SCAN+U", "program": "dft", "energy_above_hull_meV_per_atom": 19, "magnetic_order": "antiferromagnetic", "kind_of_order_is_decided_in_this_method": false}, "notes_on_the_results": {"notes": ["With 2% less and more volume (steps of 0.02 in ln V), and the shape and atoms relaxed, in the same magnetic order, the pressure changes by +3.16 and −2.84 GPa, which is a bulk modulus of 150 GPa. Each 1% of volume changes a by 0.32% and c by 0.36%.", "The integral of the spin density's size, which is 0.59 μB per atom, changes by −1.34% when squeezed and by +1.44% when stretched, so d ln m/d ln V is 0.69.", "The remaining notes are on the crystal's structure and ground state.", "The Mn and Ir ions lie on a symmetry axis and, by a rough count from the net moment, may have their d level partly filled. Uniform strains that split it led to no clearly lower state, but no run started from a Jahn–Teller distortion that alternates from ion to ion. So r²SCAN+U could have missed a gap that needs such a distortion, or an order of the orbitals or charges.", "The crystal comes out as a metal with its U, which suits insulators: a U favours moments, and an order of charges or orbitals that would open a gap can be missed."]}, "run_times": {"this_property": ["r²SCAN+U relaxation in a fixed cell, 5 runs (20 atoms, 392 k-points, spin-polarised): from 22 s (3 steps) to 69 s (2 steps) on 16 vCPUs, summing to 4.2 min."]}}